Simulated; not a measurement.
{"formula": "YSc2Al6", "space_group": "P6/mmm", "property": "relaxed structure and formation energy", "method": {"name": "r²SCAN", "program": "dft", "known_error": "On alloys and other crystals with few anions or none in our tests, it missed measured formation enthalpies by 0.05 eV per atom and volumes by 1.5% on average. Its competing phases and elements may have used any of our builds. Put on one zero, their energies agreed within 0.13 meV per atom in nine of ten, but about one magnetic run in fifty ended in another state."}, "notes": ["A learned potential took the relaxation's first steps, and DFT finished it. No distortion of lower symmetry was looked for, except any that an order of spins or orbitals brings, so the crystal may be unstable against one.", "The hull is built from a list of measured and predicted phases of these elements, in the same method. Most of those were relaxed by a learned potential and then loosely by DFT, which in a few left the potential's cell as it was.", "In our tests the cohesive energies of 22 transition metals missed by 0.4 eV per atom on average, and a compound carries its elements' errors in proportion.", "The states at the Fermi level are averaged over about 0.1 eV.", "The formation energy is relative to hcp Y (ferromagnetic in r²SCAN, unlike the real metal; the moments lower that metal by about 40 meV per Y atom), hcp Sc (ferromagnetic in r²SCAN, unlike the real metal; the moments lower that metal by about 40 meV per Sc atom) and fcc Al.", "Our list of phases has no other structure of this formula, so none was compared."], "structure": {"cell": {"a": 7.786, "c": 3.279}, "sites": [["Y", "1a", 0, 0, 0], ["Sc", "2c", "1/3", "2/3", 0], ["Al", "6k", 0.3366, 0, 0.5]], "relaxed_in": "r²SCAN", "before_relaxation": {"source": "a calculated one from the Alexandria database", "space_group": "P6/mmm", "cell": {"a": 7.796, "c": 3.301}, "sites": [["Y", "1a", 0, 0, 0], ["Sc", "2c", "1/3", "2/3", 0], ["Al", "6k", 0.3364, 0, 0.5]]}}, "values": {"formation_energy_eV_per_atom": -0.49, "energy_above_hull_meV_per_atom": 57, "cohesive_energy_eV_per_atom": 4.24, "band_gap_eV": 0.0, "states_at_fermi_level_per_eV_per_atom": 0.35, "unenhanced_sommerfeld_coefficient_mJ_per_K2_per_mol_of_atoms": 0.83, "density_g_per_cm3": 3.29, "volume_Å3_per_atom": 19.13, "magnetic_order": "none", "dimensions_of_bonding": 3, "is_polar": false, "nearest_neighbours_Å": {"Al–Al": 2.54, "Sc–Al": 3.06, "Y–Al": 3.09}, "neighbours": {"Y": "12 Al at 3.09 Å and 2 Y at 3.28 Å", "Sc": "12 Al at 3.06 Å and 2 Sc at 3.28 Å", "Al": "5 Al (1 at 2.54, 2 at 2.62 and 2 at 3.28 Å), 4 Sc at 3.06 Å and 2 Y at 3.09 Å"}, "lowest_mixture_of_other_formulas": [{"formula": "ScAl2", "space_group": "Fd-3m", "share_of_atoms": 0.667, "formation_energy_eV_per_atom": -0.53, "structure_is_from": "the Materials Project"}, {"formula": "YAl2", "space_group": "Fd-3m", "share_of_atoms": 0.333, "formation_energy_eV_per_atom": -0.581, "structure_is_from": "the Materials Project"}], "energy_above_that_mixture_meV_per_atom": 57}, "notes_on_the_results": {"notes": ["The relaxed crystal is itself among the listed phases, one from Alexandria.", "No lower state came from starting with parallel or opposed spins."]}, "run_times": {"relaxation_and_ground_state": ["The learned potential PET-MAD, first guess at the structure, which DFT may not use (9 atoms): 9 s on 4 vCPUs (AMD EPYC).", "r²SCAN single point, 9 runs (9 atoms): from 5 s (300 k-points, light settings) to 10 s (275 k-points, spin-polarised, light settings) on 4 vCPUs (AMD EPYC), summing to 74 s.", "r²SCAN single point, 3 runs (18 atoms, spin-polarised, light settings): from 9 s (150 k-points) to 11 s (198 k-points) on 16 vCPUs (AMD EPYC), summing to 29 s.", "r²SCAN relaxation (9 atoms, 300 k-points, 5 steps): 11 s on 4 vCPUs (AMD EPYC).", "r²SCAN single point with band energies (9 atoms, 300 k-points, bands at 144 k-points): 5 s on 16 vCPUs (AMD EPYC).", "Together these used 15 vCPU-minutes."]}}